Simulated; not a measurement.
{"material": "HfO2 with Sc on 6.25% of the cation sites and Nb on 6.25% of the cation sites, stress-free", "wanted": "its permittivity, stiffness and piezoelectric constants", "series": ["Fluorite oxides with 2 Sc on cation sites and 2 Nb on cation sites, in a cell of 32 formula units, stress-free: the host changes", "HfO2 with 2 X on cation sites and 2 Nb on cation sites, in a cell of 32 formula units, stress-free: the element X changes", "HfO2 with n Sc on cation sites and n Nb on cation sites, in a cell of 32 formula units, stress-free: the number n changes", "HfO2 with 2 Sc on cation sites and 2 X on cation sites, in a cell of 32 formula units, stress-free: the element X changes"], "method": "Plane-wave PAW DFT in our DFT code, at 0 K, in a neutral periodic cell of 32 formula units, Hf28Sc2Nb2O64, with a smooth cutoff centred at 570 eV (510 in HSE06). Structures were searched with the learned potential PET-MAD, and relaxed on the forces of r²SCAN+rVV10. The cations are in one fixed quasi-random arrangement. The search for the tetragonal phase leans against forms in which Hf and Zr lose their eighth bond, so such a form can lie lower. The cell's edges are relaxed and its angles held, but for the monoclinic one. Values in r²SCAN, PBEsol, LDA and HSE06 are each relaxed again in that functional, on its own lattice. Gaps are between the last filled and the first empty level on four k-points that include Γ, after a search for lower electronic states. Optical permittivities and Born charges are by perturbation theory, on k-points that our DFT code refines. The ions' harmonic response, the stiffness and the Berry phases are by finite differences on the k-point (¼, ¼, ¼), and in HSE06 on those four points.", "definitions": "Permittivities are relative and at fixed strain, stiffnesses are at fixed field, and piezoelectric constants are the proper ones. All are those of one domain, with no part from moving walls, hopping defects or a change of phase. Axes 1, 2 and 3 are x, y and z, which lie along or near each cell's a, b and c. In the polar phase a is the long axis, and c points along the polarisation as counted from the fluorite structure. The tetragonal phase has a cell like the fluorite's, and its fourfold axis is that of its largest shift, which is usually a. d33f is along c, with the plane across it clamped. A mean is a third of the trace. The effective polar frequency is that at which one vibration with all the Born charges' strength would give the ions' part of the permittivity. The shifts are means along axis 3, for a field or a strain along it, and linearity is tested only there. Coordinations are Hoppe's effective ones.", "known_errors": ["Mean errors of r²SCAN+rVV10 against measurements at room temperature, with marks that were set beforehand: monoclinic and polar fluorites' static permittivity, 17% on 4 values (mark 25%); bulk yttria-stabilised zirconia's static permittivity, 21% on 4 values (mark 20%) and 44% on 1 change with doping, which misses; doped tetragonal and cubic films' static permittivity, 41% on 6 values (mark 25%), which misses; yttria-stabilised zirconia's optical permittivity, 9% on 1 value (mark 10%).", "For HfO2 and its alloys alone, the sizes were off by these amounts: static permittivity −31 to +145% (8 values).", "For ZrO2 and its alloys alone, the sizes were off by these amounts: static permittivity −11 to +27% (6 values); optical permittivity +9% (1 value).", "Laboratories differ by up to about half on these permittivities. Stiffnesses, piezoelectric constants, strained films and uncompensated vacancies weren't checked against measurements.", "Against denser k-meshes, in one or two doped cells, the semilocal permittivities, stiffnesses and e33 moved by 0.2% at most, and the shears' e by under 2%, but the one k-point splits tetragonal HfO2's two equal principal values by up to 6%.", "In 16 polar cells VASP, along our DFT code's patterns of shifts, differed on average by 2.9% in the ions' part of ε33, 3.7% in e33 and 0.6% in C33.", "In 3 doped hafnias, the standard deviation between two or three quasi-random arrangements was 0 to 2% in the monoclinic phase's mean static permittivity, 1 to 5% in the polar one's, 18 to 39% in the tetragonal one's and 7 to 43% in e33.", "In 5 doped zirconias, the standard deviation between two or three quasi-random arrangements was 0 to 1% in the monoclinic phase's mean static permittivity, 1 to 10% in the polar one's, 2 to 7% in the tetragonal one's and 3 to 32% in e33."], "doubts": ["Some of these results are doubtful; see the notes after them."], "phases": {"polar orthorhombic (Pca2₁)": {"mean_static_permittivity": {"r²SCAN+rVV10": 22.0, "r²SCAN": 22.7, "PBEsol": 23.4, "LDA": 22.0, "HSE06": 21.9}, "static_permittivity_11_22_33": {"r²SCAN+rVV10": [19.6, 23.9, 22.4], "r²SCAN": [20.1, 24.9, 23.3], "PBEsol": [20.9, 25.9, 23.4], "LDA": [19.8, 24.4, 21.8], "HSE06": [19.2, 23.9, 22.7]}, "mean_optical_permittivity": {"r²SCAN+rVV10": 4.85, "r²SCAN": 4.83, "PBEsol": 5.28, "LDA": 5.3, "HSE06": 4.51}, "e33_C_per_m2": {"r²SCAN+rVV10": -1.39, "r²SCAN": -1.28, "PBEsol": -1.33, "LDA": -1.45, "HSE06": -1.32}, "e31_C_per_m2": {"r²SCAN+rVV10": -1.75, "r²SCAN": -2.08, "PBEsol": -1.72, "LDA": -1.38, "HSE06": -2.16}, "e32_C_per_m2": {"r²SCAN+rVV10": -1.52, "r²SCAN": -1.55, "PBEsol": -1.47, "LDA": -1.41, "HSE06": -1.51}, "e15_C_per_m2": {"r²SCAN+rVV10": -0.27, "r²SCAN": -0.34, "PBEsol": -0.27, "LDA": -0.2, "HSE06": -0.37}, "e24_C_per_m2": {"r²SCAN+rVV10": 0.67, "r²SCAN": 0.66, "PBEsol": 0.71, "LDA": 0.73, "HSE06": 0.57}, "d33_pm_per_V": {"r²SCAN+rVV10": -1.9, "r²SCAN": -1.4, "PBEsol": -1.9, "LDA": -2.4, "HSE06": -1.5}, "d31_pm_per_V": {"r²SCAN+rVV10": -3.1, "r²SCAN": -4.6, "PBEsol": -3.2, "LDA": -1.8, "HSE06": -5.1}, "d32_pm_per_V": {"r²SCAN+rVV10": -1.9, "r²SCAN": -1.8, "PBEsol": -1.9, "LDA": -1.9, "HSE06": -1.5}, "d15_pm_per_V": {"r²SCAN+rVV10": -2.8, "r²SCAN": -3.8, "PBEsol": -3.1, "LDA": -2.0, "HSE06": -4.2}, "d24_pm_per_V": {"r²SCAN+rVV10": 6.9, "r²SCAN": 7.0, "PBEsol": 8.0, "LDA": 7.8, "HSE06": 5.9}, "d33f_pm_per_V": {"r²SCAN+rVV10": -3.46, "r²SCAN": -3.19, "PBEsol": -3.47, "LDA": -3.66, "HSE06": -3.24}, "C11_C22_C33_GPa": {"r²SCAN+rVV10": [397, 411, 401], "r²SCAN": [369, 408, 402], "PBEsol": [379, 392, 383], "LDA": [421, 412, 397], "HSE06": [357, 415, 408]}, "C23_C13_C12_GPa": {"r²SCAN+rVV10": [132, 113, 151], "r²SCAN": [130, 103, 138], "PBEsol": [128, 113, 147], "LDA": [138, 131, 168], "HSE06": [130, 97, 134]}, "C44_C55_C66_GPa": {"r²SCAN+rVV10": [96, 96, 138], "r²SCAN": [94, 89, 132], "PBEsol": [88, 89, 130], "LDA": [94, 99, 141], "HSE06": [96, 87, 131]}, "Hill_bulk_and_shear_moduli_GPa": {"r²SCAN+rVV10": [222, 118], "r²SCAN": [213, 115], "PBEsol": [214, 111], "LDA": [233, 118], "HSE06": [210, 115]}, "gap_eV": {"r²SCAN+rVV10": 3.57, "r²SCAN": 3.58, "PBEsol": 3.16, "LDA": 3.17, "HSE06": 4.8}, "lattice_constants_A": {"r²SCAN+rVV10": [5.224, 5.006, 5.035], "r²SCAN": [5.241, 5.018, 5.052], "PBEsol": [5.221, 5.005, 5.033], "LDA": [5.174, 4.965, 4.988], "HSE06": [5.239, 5.02, 5.052]}, "what_explains_them_in_r²SCAN+rVV10": {"volume_per_cation_site_A3": 32.92, "density_g_per_cm3": 9.925, "by_element": {"Sc": {"coordination": 6.6, "bond_A": 2.153, "bader_charge_e": 2.13, "mean_born_charge_e": 4.02, "shift_against_O_pm_per_MV_per_cm": 0.78, "shift_against_O_pm_per_percent_of_strain": -1.16}, "Hf": {"coordination": 6.8, "bond_A": 2.129, "bader_charge_e": 2.73, "mean_born_charge_e": 5.23, "shift_against_O_pm_per_MV_per_cm": 0.69, "shift_against_O_pm_per_percent_of_strain": -1.03}, "Nb": {"coordination": 6.6, "bond_A": 2.044, "bader_charge_e": 2.88, "mean_born_charge_e": 6.16, "shift_against_O_pm_per_MV_per_cm": 0.68, "shift_against_O_pm_per_percent_of_strain": -0.82}, "O": {"coordination": 3.4, "bond_A": 2.123, "bader_charge_e": -1.35, "mean_born_charge_e": -2.61}}, "largest_shear_stress_that_the_held_shape_leaves_GPa": 0.2, "anions'_mean_polar_shift_A": 0.286, "effective_polar_frequency_per_cm": 310, "ions'_part_of_the_permittivity_33": {"linear": 17.6, "between fields of ±1 MV/cm": 17.6}, "with_the_ions_clamped": {"e33_C_per_m2": 0.63, "C33_GPa": 452}, "ions'_part_of_e33_C_per_m2": {"linear": -2.02, "between strains of ±0.5%": -2.02}}, "second_code": {"method": "VASP 6.6.1, in r²SCAN+rVV10 at 600 eV on a shifted 2×2×2 k-mesh, from its own forces, stresses and Berry phases at our DFT code's structure, with the ions free only along our DFT code's patterns of shifts", "ions'_part_of_the_permittivity_33": {"our DFT code": 17.64, "VASP": 17.13}, "e33_C_per_m2": {"our DFT code": -1.39, "VASP": -1.4}, "C33_GPa": {"our DFT code": 401, "VASP": 404}}}, "tetragonal (P4₂/nmc)": {"mean_static_permittivity": {"r²SCAN+rVV10": 49.5, "r²SCAN": 51.8, "PBEsol": 48.6, "LDA": 48.9, "HSE06": 29.6}, "static_permittivity's_principal_values": {"r²SCAN+rVV10": [18.2, 59.9, 70.4], "r²SCAN": [18.1, 57.7, 79.6], "PBEsol": [19.4, 55.5, 70.8], "LDA": [19.3, 54.8, 72.7], "HSE06": [17.5, 22.7, 48.6]}, "mean_optical_permittivity": {"r²SCAN+rVV10": 4.83, "r²SCAN": 4.79, "PBEsol": 5.24, "LDA": 5.29, "HSE06": 4.43}, "gap_eV": {"r²SCAN+rVV10": 3.77, "r²SCAN": 3.77, "PBEsol": 3.32, "LDA": 3.32, "HSE06": 4.99}, "lattice_constants_A": {"r²SCAN+rVV10": [5.183, 5.049, 5.05], "r²SCAN": [5.211, 5.059, 5.065], "PBEsol": [5.176, 5.046, 5.051], "LDA": [5.112, 5.005, 5.008], "HSE06": [5.238, 5.064, 5.093]}, "share_of_Hf_and_Zr_with_eight_bonds_of_those_that_vacancies_allow": {"r²SCAN+rVV10": 0.75, "r²SCAN": 0.68, "PBEsol": 0.68, "LDA": 0.79, "HSE06": 0.29}, "no_value": {"r²SCAN+rVV10": "It's unstable against some strain, so nothing that rests on its stiffness is given."}, "what_explains_them_in_r²SCAN+rVV10": {"volume_per_cation_site_A3": 33.03, "density_g_per_cm3": 9.892, "by_element": {"Sc": {"coordination": 6.2, "bond_A": 2.147, "bader_charge_e": 2.14, "mean_born_charge_e": 4.02, "shift_against_O_pm_per_MV_per_cm": 5.61}, "Hf": {"coordination": 6.6, "bond_A": 2.131, "bader_charge_e": 2.74, "mean_born_charge_e": 5.28, "shift_against_O_pm_per_MV_per_cm": 2.87}, "Nb": {"coordination": 4.6, "bond_A": 1.938, "bader_charge_e": 2.85, "mean_born_charge_e": 6.02, "shift_against_O_pm_per_MV_per_cm": 5.28}, "O": {"coordination": 3.2, "bond_A": 2.118, "bader_charge_e": -1.35, "mean_born_charge_e": -2.62}}, "largest_shear_stress_that_the_held_shape_leaves_GPa": 0.7, "anions'_mean_tetragonal_shift_along_a_b_c_A": [0.29, 0.04, 0.0], "effective_polar_frequency_per_cm": 192, "ions'_part_of_the_permittivity_33": {"linear": 61.6, "between fields of ±1 MV/cm": 76.0}}}, "monoclinic (P2₁/c)": {"mean_static_permittivity": {"r²SCAN+rVV10": 18.2, "r²SCAN": 18.6, "PBEsol": 19.2, "LDA": 18.3, "HSE06": 18.0}, "static_permittivity's_principal_values": {"r²SCAN+rVV10": [14.7, 19.2, 20.8], "r²SCAN": [15.1, 19.5, 21.3], "PBEsol": [15.5, 20.0, 22.1], "LDA": [14.8, 19.1, 21.1], "HSE06": [14.8, 18.6, 20.4]}, "mean_optical_permittivity": {"r²SCAN+rVV10": 4.7, "r²SCAN": 4.67, "PBEsol": 5.09, "LDA": 5.12, "HSE06": 4.35}, "Hill_bulk_and_shear_moduli_GPa": {"r²SCAN+rVV10": [188, 102]}, "gap_eV": {"r²SCAN+rVV10": 3.49, "r²SCAN": 3.46, "PBEsol": 3.06, "LDA": 3.09, "HSE06": 4.64}, "lattice_constants_A": {"r²SCAN+rVV10": [5.25, 5.078, 5.174], "r²SCAN": [5.285, 5.101, 5.171], "PBEsol": [5.261, 5.085, 5.165], "LDA": [5.203, 5.036, 5.131], "HSE06": [5.292, 5.113, 5.162]}, "what_explains_them_in_r²SCAN+rVV10": {"angles_deg": [90.0, 90.0, 99.3], "volume_per_cation_site_A3": 34.03, "density_g_per_cm3": 9.602, "by_element": {"Sc": {"coordination": 6.5, "bond_A": 2.143, "bader_charge_e": 2.12, "mean_born_charge_e": 3.98, "shift_against_O_pm_per_MV_per_cm": 0.58}, "Hf": {"coordination": 6.7, "bond_A": 2.124, "bader_charge_e": 2.72, "mean_born_charge_e": 5.17, "shift_against_O_pm_per_MV_per_cm": 0.5}, "Nb": {"coordination": 6.5, "bond_A": 2.043, "bader_charge_e": 2.88, "mean_born_charge_e": 6.18, "shift_against_O_pm_per_MV_per_cm": 0.62}, "O": {"coordination": 3.4, "bond_A": 2.12, "bader_charge_e": -1.35, "mean_born_charge_e": -2.58}}, "largest_shear_stress_that_the_held_shape_leaves_GPa": 0.3, "effective_polar_frequency_per_cm": 344, "ions'_part_of_the_permittivity_33": {"linear": 14.3, "between fields of ±1 MV/cm": 14.3}}}}, "changes": {"from": "HfO2, stress-free", "the polar phase's mean static permittivity": {"r²SCAN+rVV10": 1.1, "r²SCAN": 1.1, "PBEsol": 1.1, "LDA": 0.9, "HSE06": 1.1, "methods_agree_on_the_sign": "yes"}, "the polar phase's e33, in C/m²": {"r²SCAN+rVV10": 0.01, "r²SCAN": -0.01, "PBEsol": 0.01, "LDA": 0.02, "HSE06": -0.02, "methods_agree_on_the_sign": "no"}, "the polar phase's d33 with its plane clamped, in pm/V": {"r²SCAN+rVV10": -0.04, "r²SCAN": -0.09, "PBEsol": -0.05, "LDA": -0.02, "HSE06": -0.13, "methods_agree_on_the_sign": "too close to tell"}, "the tetragonal phase's mean static permittivity": {"r²SCAN+rVV10": -30.1, "r²SCAN": -70.3, "PBEsol": -36.8, "LDA": -7.3, "HSE06": -51.7, "methods_agree_on_the_sign": "yes"}, "the monoclinic phase's mean static permittivity": {"r²SCAN+rVV10": 0.9, "r²SCAN": 1.0, "PBEsol": 1.0, "LDA": 0.8, "HSE06": 1.0, "methods_agree_on_the_sign": "yes"}}, "r²SCAN+rVV10_structure_of_the_polar_phase": {"cell_A": [[10.448, 0.0, 0.0], [0.0, 10.013, 0.0], [0.0, 0.0, 10.071]], "fractional_positions": {"Sc": "0.9835 0.9917 0.9981; 0.4808 0.4960 0.4981", "Hf": "0.9827 0.9908 0.5008; 0.0167 0.7605 0.7511; 0.0150 0.7608 0.2495; 0.9849 0.4908 0.9994; 0.9852 0.4914 0.5001; 0.0167 0.2563 0.7483; 0.0181 0.2570 0.2479; 0.7675 0.9905 0.7527; 0.7679 0.9910 0.2486; 0.7367 0.7611 0.0035; 0.7319 0.7583 0.5012; 0.7669 0.4920 0.2492; 0.7327 0.2556 0.0026; 0.7349 0.2594 0.4999; 0.4845 0.9907 0.9986; 0.4851 0.9916 0.5025; 0.5142 0.7566 0.7465; 0.5159 0.7590 0.2502; 0.4835 0.4917 0.0014; 0.5154 0.2604 0.7493; 0.2654 0.9899 0.7510; 0.2632 0.9905 0.2466; 0.2325 0.7589 0.9992; 0.2335 0.7582 0.4989; 0.2677 0.4900 0.7488; 0.2674 0.4920 0.2511; 0.2315 0.2559 0.9997; 0.2358 0.2597 0.5007", "Nb": "0.7663 0.4902 0.7513; 0.5161 0.2615 0.2552", "O": "0.8668 0.8498 0.8735; 0.8814 0.8543 0.6252; 0.8669 0.8553 0.3760; 0.8787 0.8518 0.1270; 0.9318 0.5836 0.8123; 0.8134 0.5862 0.5753; 0.9332 0.5899 0.3199; 0.8152 0.5869 0.0672; 0.8602 0.3583 0.8712; 0.8837 0.3560 0.6256; 0.8660 0.3563 0.3746; 0.8839 0.3545 0.1230; 0.9318 0.0903 0.8152; 0.8144 0.0898 0.5688; 0.9319 0.0914 0.3212; 0.8140 0.0894 0.0705; 0.6178 0.8871 0.8744; 0.6321 0.8981 0.6252; 0.6171 0.8973 0.3748; 0.6318 0.8971 0.1244; 0.6886 0.6498 0.8138; 0.5660 0.6642 0.5681; 0.6841 0.6604 0.3193; 0.5679 0.6606 0.0682; 0.6193 0.3985 0.8742; 0.6423 0.3951 0.6303; 0.6129 0.3905 0.3733; 0.6313 0.3929 0.1276; 0.6798 0.1572 0.8251; 0.5659 0.1637 0.5679; 0.6805 0.1648 0.3138; 0.5617 0.1637 0.0759; 0.3674 0.8540 0.8745; 0.3828 0.8551 0.6250; 0.3671 0.8614 0.3741; 0.3843 0.8543 0.1238; 0.4352 0.5890 0.8203; 0.3139 0.5914 0.5712; 0.4317 0.5916 0.3153; 0.3154 0.5864 0.0674; 0.3683 0.3545 0.8775; 0.3821 0.3534 0.6258; 0.3702 0.3506 0.3718; 0.3877 0.3508 0.1291; 0.4351 0.0884 0.8169; 0.3163 0.0879 0.5660; 0.4389 0.0989 0.3142; 0.3159 0.0862 0.0652; 0.1191 0.8943 0.8744; 0.1321 0.8948 0.6249; 0.1157 0.8968 0.3748; 0.1349 0.8908 0.1270; 0.1814 0.6577 0.8194; 0.0635 0.6628 0.5669; 0.1834 0.6614 0.3184; 0.0637 0.6602 0.0672; 0.1148 0.3924 0.8745; 0.1329 0.3962 0.6244; 0.1184 0.3952 0.3749; 0.1347 0.3963 0.1242; 0.1852 0.1614 0.8167; 0.0665 0.1615 0.5675; 0.1861 0.1606 0.3180; 0.0674 0.1608 0.0706"}}, "notes_on_the_results": {"doubts": ["In every method the tetragonal cell has distorted with the cell's own period, and only 29 to 79% of the Hf and Zr that could have eight bonds keep them. That can halve its permittivity.", "In r²SCAN+rVV10 the tetragonal cell would deform if it were wholly free, so its permittivity is only that of a held cell. The other methods weren't tested for that.", "The tetragonal phase's ions don't respond linearly to fields of ±1 MV/cm in r²SCAN+rVV10, so its linear values may hold only for much smaller ones.", "The methods disagree widely on the tetragonal phase's mean static permittivity: from 29.6 to 51.8."]}, "run_times": ["one phase's search with PET-MAD, and its r²SCAN+rVV10 relaxations in our DFT code, 6 runs (96 atoms): 106 to 902 s each on 8 vCPUs (AMD EPYC).", "r²SCAN+rVV10 relaxations and responses to fields and strains, for 3 phases, in our DFT code (96 atoms): 4,110 s on 16 vCPUs (AMD EPYC).", "the phases relaxed again in r²SCAN, in our DFT code, with steps from PET-MAD (96 atoms): 154 s on 8 vCPUs (AMD EPYC).", "r²SCAN relaxations and responses to fields and strains, for 3 phases, in our DFT code (96 atoms): 1,639 s on 16 vCPUs (AMD EPYC).", "the phases relaxed again in PBEsol, in our DFT code, with steps from PET-MAD (96 atoms): 119 s on 8 vCPUs (AMD EPYC).", "PBEsol relaxations and responses to fields and strains, for 3 phases, in our DFT code (96 atoms): 1,389 s on 16 vCPUs (AMD EPYC).", "the phases relaxed again in LDA, in our DFT code, with steps from PET-MAD (96 atoms): 106 s on 8 vCPUs (AMD EPYC).", "LDA relaxations and responses to fields and strains, for 3 phases, in our DFT code (96 atoms): 1,438 s on 16 vCPUs (AMD EPYC).", "HSE06 relaxations and responses to fields and strains, for 3 phases, in our DFT code (96 atoms): 467 s on one H200."]}